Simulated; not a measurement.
{"formula": "Cs4K3BaCl8", "space_group": "R-3m", "property": "optical response and colour of a metal", "method": {"name": "r²SCAN+rVV10", "program": "dft", "known_error": "In our tests on 21 metals, its reflectance near 633 nm missed the measured one by 4 percentage points in the median, but by 19 to 28 in copper, TiN and AuAl₂, and in an earlier test by 38 in VN."}, "notes": ["The spectrum is that of independent particles, without local fields or spin–orbit coupling. The free electrons' damping isn't calculated, but taken as 0.1 eV. The transitions between bands are smeared by 0.1 eV, and their lifetimes, which would smooth peaks and dips, are left out.", "A reflectance is a flat surface's at normal incidence, and the colour is that of its mirror reflection in daylight. They and ε are means over polarisations. The film is free-standing and has that mean ε, and the sunlight is AM1.5G. The sphere is far smaller than the wavelength, and a value for a range is a mean over photon energy.", "The lowest plasmon is taken as the first energy at which ε₁ rises through zero with an ε₂ under 2, or under 5 if that zero is sharp. The strongest peak of energy loss can lie far higher."], "structure": {"cell": {"a": 9.211, "c": 23.414}, "sites": [["Cs", "3a", 0, 0, 0], ["Cs", "9e", 0.5, 0, 0], ["K", "9d", 0.5, 0, 0.5], ["Ba", "3b", 0, 0, 0.5], ["Cl", "6c", 0, 0, 0.2388], ["Cl", "18h", 0.1655, 0.8345, 0.5706]], "relaxed_in": "r²SCAN+rVV10", "starting_structure": "a calculated one from the Alexandria database"}, "values": {"unscreened_plasma_energy_of_free_electrons_eV": 1.78, "polarisation_of_plasmon_and_onset": "none, as they are those of the mean ε", "lowest_plasmon_eV": 1.12, "interband_onset_eV": null, "width_of_clear_window_above_plasmon_eV": 5.22, "reflectance_percent": {"450 nm": 4, "550 nm": 3, "633 nm": 2, "650 nm": 2}, "permittivity_at_633_nm": {"ε1": 1.8, "ε2": 0.16}, "interband_ε2": {"0.5 eV": 0.02, "0.75 eV": 0.01, "1 eV": 0.13, "1.25 eV": 0.17, "1.5 eV": 0.15, "2 eV": 0.12, "3 eV": 0.04, "5 eV": 0.03}, "colour_CIELAB": {"L*": 19, "a*": -1, "b*": -7, "C*": 7}, "sunlight_absorbed_by_an_opaque_piece_percent": 84, "daylight_through_a_10_nm_film_percent": 98, "width_of_hyperbolic_range_eV": 0.0, "absorption_of_a_small_sphere_in_water_um2_per_um3": {"400 to 700 nm": 0.85, "700 to 1350 nm": 2.9}, "mean_interband_ε2_from_800_to_2500_nm": 0.1}, "ground_state": {"method": "r²SCAN+rVV10", "program": "dft", "energy_above_hull_meV_per_atom": 68, "magnetic_order": "none"}, "notes_on_the_results": {"notes": ["The free electrons' plasma energy is 1.78 eV (1.8 across c and 1.7 along c). With the transitions between bands, the lowest plasmon lies at 1.12 eV, where the mean ε₁ rises through zero and ε₂, with the free electrons' part, is 0.38. By axis, the lowest plasmons are: 1.13 eV across c and 1.09 eV along c.", "Up to 8 eV, the mean ε₂ of the transitions between bands has a local peak of 0.18 at 1.3 eV. It is already over 1 at 0.3 eV, the lowest energy that is looked at, so no onset is given. But it falls under 1 higher up. Counting only energies below 5 eV, it stays there longest from 0.37 eV, and that stretch ends at 6.34 eV. It stays under 1 from the plasmon up to 6.34 eV, which is a clear window of 5.22 eV.", "Between 0.5 and 5 eV, a small sphere of it in water absorbs with its most prominent peak at 0.75 eV, where its cross-section for each volume is 97 μm² per μm³ and ε is −3.5 + 0.76i for the polarisation that absorbs most. The sphere's plasmon needs ε₁ near −3.5 and a small ε₂.", "The remaining notes are on the crystal's structure and ground state.", "The ground state's Fermi level lies about 0.5 eV above a gap of about 5.3 eV, with 1 electron between them for every 16 atoms."]}, "run_times": {"this_property": ["r²SCAN+rVV10 single point with independent-particle optics (16 atoms, 5×5×5 k-mesh, 224 bands, k·p interpolation between the k-points): 40 s on 16 vCPUs (Intel Xeon)."]}}